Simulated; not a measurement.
{"series": "Core levels after adsorption of SiMe2(NMe2)2 on α-cristobalite SiO₂(101)", "what_changes": "how the surface is ended", "about": "These values are gathered from the members' own records, and the series may have further members that aren't given here. A pair of members is compared in the methods that have both. The methods disagree on it if two put it in opposite orders, each by more than any stated margin, and it's otherwise too close to tell if one is within that margin. Signs are counted likewise. A percentage is null where the mean size is within the margin. Agreement between methods doesn't show that they're right.", "quantities": [{"quantity": "Si 2p3/2 binding energy from the clean face's vacuum level, in eV", "methods_and_checks": ["Plane-wave PAW DFT in VASP 6.6.1, as the difference of total energies with and without a core hole, corrected on a surface for the hole's periodic images. Each functional takes the same structure, which r²SCAN+rVV10 in our DFT code relaxed, mostly from a learned potential's proposal. Each element's binding energies are tied to one measured line, so the functionals' agreement on their size shows little, and it's their changes between members that test them. The runs have a frozen core, and on our test molecules r²SCAN's 2p shifts of Al, Si, P and S were on average 6 to 7% larger than all-electron PySCF's, by up to 0.6 eV, and some metals' were off by as large a share or more. A small shift whose initial- and final-state parts nearly cancel can be off by a larger one. A member with unlike atoms of an element gives the sort that its note names. Unless the quantity names an element, that atom can be of another element from one member to the next, as the one that binds comes first. Outside metals each face has its own zero, its vacuum level, so a change of binding energy between faces includes that of their potentials, and spectra wouldn't show it as it stands. Members can differ in their site and coverage, and their own records have the known errors."], "members": [{"member": "α-cristobalite SiO₂(101) with 4.9 F per nm²", "note": "2p3/2 of Si in SiMe2(NMe2)2, bonded to 2 N and 2 C; its sort is unchecked against measurements", "r²SCAN": 107.33, "HSE06": 107.39, "PBEsol": 107.24}, {"member": "α-cristobalite SiO₂(101) with 4.9 single silanols per nm²", "note": "2p3/2 of Si in SiMe2(NMe2)2 (which has no bond to the surface), bonded to 2 N and 2 C; its sort is unchecked against measurements", "r²SCAN": 106.47, "HSE06": 106.5, "PBEsol": 106.4}], "agreement": {"margin": 0.1, "all methods": {"on_each_member's_sign": {"agree": 2, "disagree": 0}, "on_each_pair's_order": {"agree": 1, "disagree": 0}}, "HSE06 against r²SCAN": {"on_each_member's_sign": {"agree": 2, "disagree": 0}, "on_each_pair's_order": {"agree": 1, "disagree": 0}, "mean_difference": 0.045, "mean_absolute_difference_as_percent_of_the_mean_size": 0.0, "mean_absolute_difference_in_changes_between_members_as_percent_of_their_mean_size": 3.5}, "PBEsol against r²SCAN": {"on_each_member's_sign": {"agree": 2, "disagree": 0}, "on_each_pair's_order": {"agree": 1, "disagree": 0}, "mean_difference": -0.08, "mean_absolute_difference_as_percent_of_the_mean_size": 0.1, "mean_absolute_difference_in_changes_between_members_as_percent_of_their_mean_size": 2.3}}}, {"quantity": "shift from free SiMe2(NMe2)2's Si bonded to 2 N and 2 C, in eV", "methods_and_checks": ["Plane-wave PAW DFT in VASP 6.6.1, as the difference of total energies with and without a core hole, corrected on a surface for the hole's periodic images. Each functional takes the same structure, which r²SCAN+rVV10 in our DFT code relaxed, mostly from a learned potential's proposal. Each element's binding energies are tied to one measured line, so the functionals' agreement on their size shows little, and it's their changes between members that test them. The runs have a frozen core, and on our test molecules r²SCAN's 2p shifts of Al, Si, P and S were on average 6 to 7% larger than all-electron PySCF's, by up to 0.6 eV, and some metals' were off by as large a share or more. A small shift whose initial- and final-state parts nearly cancel can be off by a larger one. A member with unlike atoms of an element gives the sort that its note names. Unless the quantity names an element, that atom can be of another element from one member to the next, as the one that binds comes first. Outside metals each face has its own zero, its vacuum level, so a change of binding energy between faces includes that of their potentials, and spectra wouldn't show it as it stands. Members can differ in their site and coverage, and their own records have the known errors."], "members": [{"member": "α-cristobalite SiO₂(101) with 4.9 F per nm²", "note": "2p3/2 of Si in SiMe2(NMe2)2, bonded to 2 N and 2 C; counted from free SiMe2(NMe2)2's Si bonded to 2 N and 2 C; its sort is unchecked against measurements", "r²SCAN": 1.39, "HSE06": 1.42, "PBEsol": 1.34}, {"member": "α-cristobalite SiO₂(101) with 4.9 single silanols per nm²", "note": "2p3/2 of Si in SiMe2(NMe2)2 (which has no bond to the surface), bonded to 2 N and 2 C; counted from free SiMe2(NMe2)2's Si bonded to 2 N and 2 C; its sort is unchecked against measurements", "r²SCAN": 0.53, "HSE06": 0.53, "PBEsol": 0.5}], "agreement": {"margin": 0.1, "all methods": {"on_each_member's_sign": {"agree": 2, "disagree": 0}, "on_each_pair's_order": {"agree": 1, "disagree": 0}}, "HSE06 against r²SCAN": {"on_each_member's_sign": {"agree": 2, "disagree": 0}, "on_each_pair's_order": {"agree": 1, "disagree": 0}, "mean_difference": 0.015, "mean_absolute_difference_as_percent_of_the_mean_size": 1.6, "mean_absolute_difference_in_changes_between_members_as_percent_of_their_mean_size": 3.5}, "PBEsol against r²SCAN": {"on_each_member's_sign": {"agree": 2, "disagree": 0}, "on_each_pair's_order": {"agree": 1, "disagree": 0}, "mean_difference": -0.04, "mean_absolute_difference_as_percent_of_the_mean_size": 4.2, "mean_absolute_difference_in_changes_between_members_as_percent_of_their_mean_size": 2.3}}}, {"quantity": "N 1s binding energy from the clean face's vacuum level, in eV", "methods_and_checks": ["Plane-wave PAW DFT in VASP 6.6.1, as the difference of total energies with and without a core hole, corrected on a surface for the hole's periodic images. Each functional takes the same structure, which r²SCAN+rVV10 in our DFT code relaxed, mostly from a learned potential's proposal. Each element's binding energies are tied to one measured line, so the functionals' agreement on their size shows little, and it's their changes between members that test them. The runs have a frozen core, and on our test molecules r²SCAN's 2p shifts of Al, Si, P and S were on average 6 to 7% larger than all-electron PySCF's, by up to 0.6 eV, and some metals' were off by as large a share or more. A small shift whose initial- and final-state parts nearly cancel can be off by a larger one. A member with unlike atoms of an element gives the sort that its note names. Unless the quantity names an element, that atom can be of another element from one member to the next, as the one that binds comes first. Outside metals each face has its own zero, its vacuum level, so a change of binding energy between faces includes that of their potentials, and spectra wouldn't show it as it stands. Members can differ in their site and coverage, and their own records have the known errors."], "members": [{"member": "α-cristobalite SiO₂(101) with 4.9 F per nm²", "note": "1s of N in SiMe2(NMe2)2, bonded to 2 C and Si, and to Si of the surface; its sort is unchecked against measurements", "r²SCAN": 405.66, "HSE06": 405.76, "PBEsol": 405.74}, {"member": "α-cristobalite SiO₂(101) with 4.9 single silanols per nm²", "note": "1s of N in SiMe2(NMe2)2 (which has no bond to the surface), bonded to 2 C and Si; the mean of 1 at 403.93 and 1 at 404.42 in r²SCAN; its sort is unchecked against measurements", "r²SCAN": 404.18, "HSE06": 404.21, "PBEsol": 404.29}], "agreement": {"margin": 0.1, "all methods": {"on_each_member's_sign": {"agree": 2, "disagree": 0}, "on_each_pair's_order": {"agree": 1, "disagree": 0}}, "HSE06 against r²SCAN": {"on_each_member's_sign": {"agree": 2, "disagree": 0}, "on_each_pair's_order": {"agree": 1, "disagree": 0}, "mean_difference": 0.065, "mean_absolute_difference_as_percent_of_the_mean_size": 0.0, "mean_absolute_difference_in_changes_between_members_as_percent_of_their_mean_size": 4.7}, "PBEsol against r²SCAN": {"on_each_member's_sign": {"agree": 2, "disagree": 0}, "on_each_pair's_order": {"agree": 1, "disagree": 0}, "mean_difference": 0.095, "mean_absolute_difference_as_percent_of_the_mean_size": 0.0, "mean_absolute_difference_in_changes_between_members_as_percent_of_their_mean_size": 2.0}}}, {"quantity": "shift from free SiMe2(NMe2)2's N bonded to 2 C and Si, in eV", "methods_and_checks": ["Plane-wave PAW DFT in VASP 6.6.1, as the difference of total energies with and without a core hole, corrected on a surface for the hole's periodic images. Each functional takes the same structure, which r²SCAN+rVV10 in our DFT code relaxed, mostly from a learned potential's proposal. Each element's binding energies are tied to one measured line, so the functionals' agreement on their size shows little, and it's their changes between members that test them. The runs have a frozen core, and on our test molecules r²SCAN's 2p shifts of Al, Si, P and S were on average 6 to 7% larger than all-electron PySCF's, by up to 0.6 eV, and some metals' were off by as large a share or more. A small shift whose initial- and final-state parts nearly cancel can be off by a larger one. A member with unlike atoms of an element gives the sort that its note names. Unless the quantity names an element, that atom can be of another element from one member to the next, as the one that binds comes first. Outside metals each face has its own zero, its vacuum level, so a change of binding energy between faces includes that of their potentials, and spectra wouldn't show it as it stands. Members can differ in their site and coverage, and their own records have the known errors."], "members": [{"member": "α-cristobalite SiO₂(101) with 4.9 F per nm²", "note": "1s of N in SiMe2(NMe2)2, bonded to 2 C and Si, and to Si of the surface; counted from free SiMe2(NMe2)2's N bonded to 2 C and Si; its sort is unchecked against measurements", "r²SCAN": 2.01, "HSE06": 2.08, "PBEsol": 1.93}, {"member": "α-cristobalite SiO₂(101) with 4.9 single silanols per nm²", "note": "1s of N in SiMe2(NMe2)2 (which has no bond to the surface), bonded to 2 C and Si; the mean of 1 at 0.28 and 1 at 0.77 in r²SCAN; counted from free SiMe2(NMe2)2's N bonded to 2 C and Si; its sort is unchecked against measurements", "r²SCAN": 0.52, "HSE06": 0.53, "PBEsol": 0.48}], "agreement": {"margin": 0.1, "all methods": {"on_each_member's_sign": {"agree": 2, "disagree": 0}, "on_each_pair's_order": {"agree": 1, "disagree": 0}}, "HSE06 against r²SCAN": {"on_each_member's_sign": {"agree": 2, "disagree": 0}, "on_each_pair's_order": {"agree": 1, "disagree": 0}, "mean_difference": 0.04, "mean_absolute_difference_as_percent_of_the_mean_size": 3.2, "mean_absolute_difference_in_changes_between_members_as_percent_of_their_mean_size": 4.0}, "PBEsol against r²SCAN": {"on_each_member's_sign": {"agree": 2, "disagree": 0}, "on_each_pair's_order": {"agree": 1, "disagree": 0}, "mean_difference": -0.06, "mean_absolute_difference_as_percent_of_the_mean_size": 4.7, "mean_absolute_difference_in_changes_between_members_as_percent_of_their_mean_size": 2.7}}}, {"quantity": "C 1s binding energy from the clean face's vacuum level, in eV", "methods_and_checks": ["Plane-wave PAW DFT in VASP 6.6.1, as the difference of total energies with and without a core hole, corrected on a surface for the hole's periodic images. Each functional takes the same structure, which r²SCAN+rVV10 in our DFT code relaxed, mostly from a learned potential's proposal. Each element's binding energies are tied to one measured line, so the functionals' agreement on their size shows little, and it's their changes between members that test them. The runs have a frozen core, and on our test molecules r²SCAN's 2p shifts of Al, Si, P and S were on average 6 to 7% larger than all-electron PySCF's, by up to 0.6 eV, and some metals' were off by as large a share or more. A small shift whose initial- and final-state parts nearly cancel can be off by a larger one. A member with unlike atoms of an element gives the sort that its note names. Unless the quantity names an element, that atom can be of another element from one member to the next, as the one that binds comes first. Outside metals each face has its own zero, its vacuum level, so a change of binding energy between faces includes that of their potentials, and spectra wouldn't show it as it stands. Members can differ in their site and coverage, and their own records have the known errors."], "members": [{"member": "α-cristobalite SiO₂(101) with 4.9 F per nm²", "note": "1s of C in SiMe2(NMe2)2, bonded to 3 H and N; its sort is unchecked against measurements", "r²SCAN": 291.89, "HSE06": 291.93, "PBEsol": 291.81}, {"member": "α-cristobalite SiO₂(101) with 4.9 single silanols per nm²", "note": "1s of C in SiMe2(NMe2)2 (which has no bond to the surface), bonded to 3 H and N; its sort is unchecked against measurements", "r²SCAN": 291.12, "HSE06": 291.13, "PBEsol": 291.06}], "agreement": {"margin": 0.1, "all methods": {"on_each_member's_sign": {"agree": 2, "disagree": 0}, "on_each_pair's_order": {"agree": 1, "disagree": 0}}, "HSE06 against r²SCAN": {"on_each_member's_sign": {"agree": 2, "disagree": 0}, "on_each_pair's_order": {"agree": 1, "disagree": 0}, "mean_difference": 0.025, "mean_absolute_difference_as_percent_of_the_mean_size": 0.0, "mean_absolute_difference_in_changes_between_members_as_percent_of_their_mean_size": 3.9}, "PBEsol against r²SCAN": {"on_each_member's_sign": {"agree": 2, "disagree": 0}, "on_each_pair's_order": {"agree": 1, "disagree": 0}, "mean_difference": -0.07, "mean_absolute_difference_as_percent_of_the_mean_size": 0.0, "mean_absolute_difference_in_changes_between_members_as_percent_of_their_mean_size": 2.6}}}, {"quantity": "shift from free SiMe2(NMe2)2's C bonded to 3 H and N, in eV", "methods_and_checks": ["Plane-wave PAW DFT in VASP 6.6.1, as the difference of total energies with and without a core hole, corrected on a surface for the hole's periodic images. Each functional takes the same structure, which r²SCAN+rVV10 in our DFT code relaxed, mostly from a learned potential's proposal. Each element's binding energies are tied to one measured line, so the functionals' agreement on their size shows little, and it's their changes between members that test them. The runs have a frozen core, and on our test molecules r²SCAN's 2p shifts of Al, Si, P and S were on average 6 to 7% larger than all-electron PySCF's, by up to 0.6 eV, and some metals' were off by as large a share or more. A small shift whose initial- and final-state parts nearly cancel can be off by a larger one. A member with unlike atoms of an element gives the sort that its note names. Unless the quantity names an element, that atom can be of another element from one member to the next, as the one that binds comes first. Outside metals each face has its own zero, its vacuum level, so a change of binding energy between faces includes that of their potentials, and spectra wouldn't show it as it stands. Members can differ in their site and coverage, and their own records have the known errors."], "members": [{"member": "α-cristobalite SiO₂(101) with 4.9 F per nm²", "note": "1s of C in SiMe2(NMe2)2, bonded to 3 H and N; counted from free SiMe2(NMe2)2's C bonded to 3 H and N; its sort is unchecked against measurements", "r²SCAN": 0.85, "HSE06": 0.88, "PBEsol": 0.79}, {"member": "α-cristobalite SiO₂(101) with 4.9 single silanols per nm²", "note": "1s of C in SiMe2(NMe2)2 (which has no bond to the surface), bonded to 3 H and N; counted from free SiMe2(NMe2)2's C bonded to 3 H and N; its sort is unchecked against measurements", "r²SCAN": 0.08, "HSE06": 0.08, "PBEsol": 0.04}], "agreement": {"margin": 0.1, "all methods": {"on_each_member's_sign": {"agree": 1, "disagree": 0, "too_close_to_tell": 1}, "on_each_pair's_order": {"agree": 1, "disagree": 0}}, "HSE06 against r²SCAN": {"on_each_member's_sign": {"agree": 1, "disagree": 0, "too_close_to_tell": 1}, "on_each_pair's_order": {"agree": 1, "disagree": 0}, "mean_difference": 0.015, "mean_absolute_difference_as_percent_of_the_mean_size": 3.2, "mean_absolute_difference_in_changes_between_members_as_percent_of_their_mean_size": 3.9}, "PBEsol against r²SCAN": {"on_each_member's_sign": {"agree": 1, "disagree": 0, "too_close_to_tell": 1}, "on_each_pair's_order": {"agree": 1, "disagree": 0}, "mean_difference": -0.05, "mean_absolute_difference_as_percent_of_the_mean_size": 10.8, "mean_absolute_difference_in_changes_between_members_as_percent_of_their_mean_size": 2.6}}}, {"quantity": "shift from free SiMe2(NMe2)2's C bonded to 3 H and Si, in eV", "methods_and_checks": ["Plane-wave PAW DFT in VASP 6.6.1, as the difference of total energies with and without a core hole, corrected on a surface for the hole's periodic images. Each functional takes the same structure, which r²SCAN+rVV10 in our DFT code relaxed, mostly from a learned potential's proposal. Each element's binding energies are tied to one measured line, so the functionals' agreement on their size shows little, and it's their changes between members that test them. The runs have a frozen core, and on our test molecules r²SCAN's 2p shifts of Al, Si, P and S were on average 6 to 7% larger than all-electron PySCF's, by up to 0.6 eV, and some metals' were off by as large a share or more. A small shift whose initial- and final-state parts nearly cancel can be off by a larger one. A member with unlike atoms of an element gives the sort that its note names. Unless the quantity names an element, that atom can be of another element from one member to the next, as the one that binds comes first. Outside metals each face has its own zero, its vacuum level, so a change of binding energy between faces includes that of their potentials, and spectra wouldn't show it as it stands. Members can differ in their site and coverage, and their own records have the known errors."], "members": [{"member": "α-cristobalite SiO₂(101) with 4.9 F per nm²", "note": "1s of C in SiMe2(NMe2)2, bonded to 3 H and Si; counted from free SiMe2(NMe2)2's C bonded to 3 H and Si; its sort is unchecked against measurements", "r²SCAN": 0.98, "HSE06": 0.99, "PBEsol": 0.94}, {"member": "α-cristobalite SiO₂(101) with 4.9 single silanols per nm²", "note": "1s of C in SiMe2(NMe2)2 (which has no bond to the surface), bonded to 3 H and Si; counted from free SiMe2(NMe2)2's C bonded to 3 H and Si; its sort is unchecked against measurements", "r²SCAN": 0.46, "HSE06": 0.46, "PBEsol": 0.43}], "agreement": {"margin": 0.1, "all methods": {"on_each_member's_sign": {"agree": 2, "disagree": 0}, "on_each_pair's_order": {"agree": 1, "disagree": 0}}, "HSE06 against r²SCAN": {"on_each_member's_sign": {"agree": 2, "disagree": 0}, "on_each_pair's_order": {"agree": 1, "disagree": 0}, "mean_difference": 0.005, "mean_absolute_difference_as_percent_of_the_mean_size": 0.7, "mean_absolute_difference_in_changes_between_members_as_percent_of_their_mean_size": 1.9}, "PBEsol against r²SCAN": {"on_each_member's_sign": {"agree": 2, "disagree": 0}, "on_each_pair's_order": {"agree": 1, "disagree": 0}, "mean_difference": -0.035, "mean_absolute_difference_as_percent_of_the_mean_size": 4.9, "mean_absolute_difference_in_changes_between_members_as_percent_of_their_mean_size": 1.9}}}]}